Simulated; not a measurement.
{"formula": "K3AuSn4", "space_group": "Pmmn", "property": "surface energy and band edges", "of": {"face": "(1 1 0)", "terminations": ["K, with K at 1.50 Å and Sn at 1.69 Å beneath it as cut", "K, with Sn at 0.19 Å beneath it as cut"]}, "method": {"name": "r²SCAN on a slab", "program": "dft"}, "notes": ["The slab's two sides differ, so its energy and stress are their means, and any pair of numbers is in the order of the terminations.", "The slab is bare and stoichiometric. A learned potential (PET-OMat) chose its cut.", "The values leave out spin–orbit coupling.", "The remaining notes are on the crystal's structure and ground state.", "In an intermetallic compound, boride, carbide or silicide of a transition metal, the gap in r²SCAN can be too wide as well as too narrow."], "caution": "Some of these results are doubtful; see the notes after them.", "structure": {"origin_choice": 2, "cell": {"a": 6.995, "b": 12.625, "c": 6.582}, "sites": [["K", "2a", 0.25, 0.25, 0.0616], ["K", "4e", 0.25, 0.005, 0.6698], ["Au", "2b", 0.25, 0.75, 0.8142], ["Sn", "4e", 0.25, 0.6268, 0.1665], ["Sn", "4f", 0.5257, 0.25, 0.5391]], "relaxed_in": "r²SCAN", "starting_structure": "a calculated one from the Materials Project", "slab": {"atoms": 48, "thickness_A": 18.4, "surface_cell": {"a": 6.58, "b": 14.43, "gamma": 90.0}}}, "values": {"mean_surface_energy_J_per_m2": null, "ionisation_energy_eV": null, "electron_affinity_eV": null}, "ground_state": {"method": "r²SCAN", "program": "dft", "energy_above_hull_meV_per_atom": 0, "magnetic_order": "none"}, "notes_on_the_results": {"notes": ["As cut, the slab seems to have an electric field inside, from a polar cut or from charge that passes between its sides, and it wasn't relaxed. Another termination of this face needn't have one. Such a field tilts a slab's levels, and makes its energy depend on its thickness. So its figures are unreliable, and none is given as a value.", "The cut breaks 16.8 K–Sn (3.69 to 4.11 Å) bonds per nm², besides 4.2 K–K (4.03 to 4.15 Å) and 2.1 K–Au (3.59 Å) contacts, for the two new faces together."], "on_the_method": {"known_error": "None applies, since it gives no value."}}, "run_times": {"this_property": ["The learned potential PET-OMat, first guess at the structure, which DFT may not use (16 atoms): 11 s on 4 vCPUs (AMD EPYC).", "The learned potential PET-OMat, screening and relaxations of candidate slabs, 3 runs (at most 128 atoms): from 29 s (1 face) to 6.6 min (13 faces) on 16 vCPUs, summing to 8.0 min.", "r²SCAN single point, 13 runs: from 10 s (16 atoms, 25 k-points, cell with vacuum) to 2.3 min (48 atoms, 36 k-points, cell with vacuum) on 16 vCPUs, summing to 7.8 min.", "r²SCAN single point, 5 runs (16 atoms): from 18 s (9 k-points, cell with vacuum) to 39 s (60 k-points) on 4 vCPUs, summing to 2.1 min.", "r²SCAN relaxation in a fixed cell, 8 runs (cell with vacuum): from 25 s (16 atoms, 16 k-points, 7 steps) to 2.1 min (48 atoms, 8 k-points, 6 steps) on 16 vCPUs (AMD EPYC), summing to 6.9 min.", "r²SCAN single point with band energies, 4 runs (cell with vacuum): from 32 s (32 atoms, 25 k-points, bands at 16 k-points) to 93 s (48 atoms, 10 k-points, bands at 17 k-points) on 16 vCPUs (AMD EPYC), summing to 3.9 min.", "r²SCAN single point with band energies, 2 runs (16 atoms, bands at 1 k-point): 25 s (32 k-points) and 29 s (54 k-points) on 4 vCPUs (AMD EPYC).", "HSE06 single point (16 atoms, 32 k-points): 39 s on 32 vCPUs (AMD EPYC).", "HSE06 single point, 4 runs (cell with vacuum): from 28 s (16 atoms, 9 k-points) to 2.2 min (32 atoms, 6 k-points) on 16 vCPUs (AMD EPYC), summing to 4.8 min.", "Together these used 8.9 vCPU-hours.", "These runs were for 5 cuts of its faces together."]}}